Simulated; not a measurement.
{"formula": "Sc5MgZr2", "space_group": "P-1", "property": "plasma frequency and Fermi velocity", "method": {"name": "r²SCAN", "program": "The DFT code and BoltzTraP2 26.3.1", "known_error": "In our tests on 28 metals, its plasma frequencies missed the measured ones by 13% in the median and were mostly too high, most of all in the magnets Fe and FeSn, at 1.7 and 2.6 times the measured."}, "notes": ["BoltzTraP2 interpolated the bands from 2233 irreducible k-points. The sums over the Fermi surface are at 300 K, without spin–orbit coupling. The plasma frequency is Drude's, unscreened. All electrons are taken to have one mean free path λ, which isn't calculated. Correlations that make electrons heavier are left out.", "These are the figures of the magnetic order that is given, and can change much with that order."], "caution": "The crystal's structure or ground state is in some doubt; see the notes after the results.", "values": {"plasma_frequency_eV": 1.64, "rms_fermi_velocity_1e5_m_per_s": 1.48, "resistivity_times_mean_free_path_1e-16_ohm_m2": 28.9, "lowest_plasma_frequency_eV": 1.06, "highest_plasma_frequency_eV": 2.36, "resistivity_times_mean_free_path_along_best_axis_1e-16_ohm_m2": 14.4, "resistivity_times_mean_free_path_along_worst_axis_1e-16_ohm_m2": 63.3}, "structure": {"cell": {"a": 3.198, "b": 10.063, "c": 12.036, "alpha": 88.01, "beta": 87.7, "gamma": 84.91}, "sites": [["Sc", "2i", -0.0037, 0.0191, 0.3738], ["Sc", "2i", 0.2072, 0.7369, 0.2418], ["Sc", "2i", 0.2172, 0.5174, 0.6124], ["Sc", "2i", 0.2606, 0.5146, 0.8857], ["Sc", "2i", 0.2619, 0.9938, 0.8843], ["Mg", "2i", 0.3482, 0.2589, 0.2537], ["Zr", "2i", 0.2516, 0.2486, 0.9969], ["Zr", "2i", 0.394, 0.2299, 0.5211]], "relaxed_in": "r²SCAN", "starting_structure": "a calculated one from the Alexandria database"}, "ground_state": {"method": "r²SCAN", "program": "dft", "energy_above_hull_meV_per_atom": 93, "magnetic_order": "antiferromagnetic"}, "notes_on_the_results": {"notes": ["The plasma frequency is 2.36 eV at 2° from a, 1.16 at 5° from the normal to the ac plane and 1.06 at 5° from c, with a root mean square of 1.64. On their own k-mesh, these sums have 1.12 states per eV and atom at the Fermi level.", "The resistivity times λ is 14.4 × 10⁻¹⁶ Ω m² along a, 53.9 at 6° from the normal to the ac plane and 63.3 at 6° from c, with a harmonic mean of 28.9.", "The remaining notes are on the crystal's structure and ground state.", "DFT often gives a metal weak moments that the real one lacks, so this one's may not be real."]}, "run_times": {"this_property": ["r²SCAN single point with band energies, 11 runs (16 atoms, 240 k-points, spin-polarised): from 3.1 min (bands at 320 k-points) to 9.2 min (bands at 385 k-points) on 16 vCPUs, summing to 68 min.", "BoltzTraP2, band interpolation and Boltzmann transport, 4 runs (16 atoms, 30 bands): from 7 s (109 irreducible k-points) to 25 s (2,233 irreducible k-points) on 4 vCPUs, summing to 46 s.", "Together these used 18 vCPU-hours."]}}